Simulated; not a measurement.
{"formula": "CaCu2S2", "space_group": "P-3m1", "property": "point defect", "of": {"defect": "P on S's site"}, "method": {"name": "HSE06 supercell at one k-point, with the atoms held where r²SCAN left them after a search in PBEsol, and corrected for its size", "program": "VASP 6.6.1, with our DFT code for the band gap and the permittivities, and pydefect 0.10.1 for the correction", "known_error": "Only two deep acceptors' levels were checked, which were 0.06 and 0.13 eV deeper than measured."}, "notes": ["Charges from +1 to −1 were calculated, in a supercell of 60 atoms whose images lie 10.1 Å apart. There, at one mean-value k-point, away from Γ, VASP relaxed nine defect structures with PBEsol, and then, with r²SCAN, the best at each charge that the defect held. A relaxation stops, often at its first step in the second functional, once it is predicted to gain under 4 meV more in the first or 8 meV in the second, and that gain is counted. One that runs out of steps may have up to 50 meV left. The size correction (after Kumagai and Oba) uses a static permittivity of 12.3 to 13.0 by axis.", "Only the nearest neighbours are listed, so longer bonds may be left out.", "The remaining notes are on the crystal's structure and ground state.", "r²SCAN puts Cu's and Ag's filled d levels too high, so such a compound's gap is typically 0.6 to 1.1 eV too narrow, and can close."], "caution": "Some of these results are doubtful; see the notes after them.", "values": {"host_band_gap_eV": 2.42, "stable_charges": [0, -1], "transition_levels": [{"charges": "0/-1", "above_valence_band_eV": null, "below_conduction_band_eV": null}]}, "structure": {"cell": {"a": 3.894, "c": 6.506}, "sites": [["Ca", "1a", 0, 0, 0], ["Cu", "2d", "1/3", "2/3", 0.3744], ["S", "2d", "1/3", "2/3", 0.7412]], "relaxed_in": "r²SCAN", "starting_structure": "a measured one from the Crystallography Open Database"}, "ground_state": {"method": "r²SCAN", "program": "our DFT code", "energy_above_hull_meV_per_atom": 17, "magnetic_order": "none"}, "notes_on_the_results": {"notes": ["VASP then ran HSE06 on three of the defect's structures and on the perfect cell, with the atoms held. Those are the states that were stable in r²SCAN or might become so, and the hybrid hasn't tested any other charge. The valence-band top is the perfect cell's highest level, moved by r²SCAN's step from its k-point to the true top, and the gap of 2.4 eV is HSE06's by our DFT code.", "A carrier that is widely spread in r²SCAN isn't shown to be localised in the hybrid. In so small a cell its exchange with itself and the size correction then make its level too deep, so that isn't settled. In our tests such acceptors came out 0.15 to 0.35 eV deeper than measured.", "As the Fermi level rises through the gap, the defect's charge goes from 0 to −1. (0/−1) isn't settled, and came out 0.44 eV above the valence-band top and 1.98 eV below the conduction-band bottom. No positive state was found to be stable in the gap (though the crossing (+1/0) lies only 0.04 eV inside the valence band).", "Counting from the valence-band top, the study from r²SCAN's energies, in the same gap, has (0/−1) at 0.18 eV.", "At a charge of −1, it has 4 Cu at 2.26 to 2.30 Å and 3 Ca at 2.79 Å, where S had 4 Cu at 2.37 Å and 3 Ca at 2.81 Å. At a charge of 0, with one unpaired electron and 54% of the atoms' spin on one P and four Cu, it has 4 Cu at 2.25 to 2.30 Å and 3 Ca at 2.80 to 2.83 Å, where S had 4 Cu at 2.37 Å and 3 Ca at 2.81 Å.", "HSE06 often makes so wide a gap too narrow, by a few tenths of an eV or, in the widest, by over 2 eV, so levels may lie further from one edge or both than is given, and one just inside the true gap may be missed.", "The remaining notes are on the crystal's structure and ground state.", "Only estimates put some other structures of this formula higher, so one may still be lower. They rest partly on a stored DFT result in our DFT code's r²SCAN+rVV10, shifted by a fit to the scale of our DFT code's r²SCAN, and partly on a structure that a learned potential relaxed, and DFT didn't."]}, "run_times": {"this_property": ["Our DFT code, r²SCAN single point (5 atoms, 144 k-points): 5 s on 4 vCPUs (AMD EPYC).", "Our DFT code, HSE06 single point with band energies (5 atoms, 144 k-points, bands at 2 k-points): 21 s on 16 vCPUs (AMD EPYC).", "Our DFT code, r²SCAN single point with band energies (5 atoms, 243 k-points, bands at 4 k-points): 5 s on 4 vCPUs (AMD EPYC).", "Our DFT code, r²SCAN DFPT Γ-point phonons, permittivity and Born charges with their ground state (5 atoms, 196 k-points, further k-points of its own for the field's response): 46 s on 4 vCPUs (AMD EPYC).", "pydefect, finite-size charge corrections, 12 runs: 2 to 3 s each on 4 vCPUs, summing to 29 s.", "Its runs, timed or not, include those on the perfect crystal, and the semilocal search for the defect's structures."]}}